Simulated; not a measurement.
{"formula": "InGeF7", "space_group": "P2_1", "property": "electric field gradients and quadrupole couplings", "method": {"name": "r²SCAN", "program": "dft", "known_error": "In our tests on 74 crystals, 83 quadrupole couplings of various elements lay typically 10% from the measured ones, and within 25% four times in five, though small ones can be far off."}, "notes": ["The gradients are for atoms at rest. Vzz is the tensor's principal value of largest size. A coupling is the size of eQVzz/h, for the isotope's tabulated quadrupole moment Q (Stone, IAEA, INDC(NDS)-0833, 2021). A site's number counts its element's sites in the structure's order.", "Spin–orbit coupling is left out, which can move the gradients at and beside In. In our tests it moved some heavy elements' by next to nothing, and Bi's in Bi₂Se₃ by over half.", "The remaining notes are on the crystal's structure and ground state.", "The gap of a halide in r²SCAN is typically 25 to 35% too narrow, by our tests."], "structure": {"cell": {"a": 5.518, "b": 5.256, "c": 7.898, "beta": 106.35}, "sites": [["In", "2a", 0.1353, 0, 0.2013], ["Ge", "2a", 0.3346, 0.0118, 0.7276], ["F", "2a", 0.0542, 0.209, 0.6897], ["F", "2a", 0.0547, 0.7069, 0.0152], ["F", "2a", 0.144, 0.727, 0.7075], ["F", "2a", 0.2837, 0.0098, 0.4925], ["F", "2a", 0.3962, 0.0305, 0.9561], ["F", "2a", 0.3806, 0.3248, 0.2533], ["F", "2a", 0.484, 0.8016, 0.273]], "relaxed_in": "r²SCAN", "starting_structure": "a guess, made by putting other elements into another crystal's structure, and relaxing or resizing it with learned potentials"}, "values": {"sites": {"In": {"Vzz_1e21_V_per_m2": 7.32, "asymmetry": 0.5, "Vzz_axis": "at 86° to its shortest bond (to F)", "isotope": "115In", "quadrupole_coupling_size_MHz": 137, "highest_NQR_line_MHz": 22.3}, "Ge": {"Vzz_1e21_V_per_m2": -5.73, "asymmetry": 0.13, "isotope": "73Ge", "quadrupole_coupling_size_MHz": 27.2, "highest_NQR_line_MHz": 4.52}, "F1": {"Vzz_1e21_V_per_m2": 16.3, "asymmetry": 0.22}, "F2": {"Vzz_1e21_V_per_m2": 15.4, "asymmetry": 0.19}, "F3": {"Vzz_1e21_V_per_m2": 17.1, "asymmetry": 0.12}, "F4": {"Vzz_1e21_V_per_m2": 18.7, "asymmetry": 0.02}, "F5": {"Vzz_1e21_V_per_m2": 16.9, "asymmetry": 0.1}, "F6": {"Vzz_1e21_V_per_m2": 17.8, "asymmetry": 0.14}, "F7": {"Vzz_1e21_V_per_m2": 17.1, "asymmetry": 0.21}}}, "ground_state": {"method": "r²SCAN", "program": "dft", "energy_above_hull_meV_per_atom": 0, "magnetic_order": "none"}, "notes_on_the_results": {"notes": ["By Löwdin's projections, In's p orbital along the axis of Vzz holds 0.31 electrons, and the two across it 0.32 each on average. These counts move charge from anions to cations, so they compare only between sites with like neighbours, and to about 0.03 electron. In our tests an imbalance of under 0.2 electron followed the gradient poorly."]}, "run_times": {"this_property": ["r²SCAN single point with electric field gradients (18 atoms, 180 k-points): 10 s on 16 vCPUs (AMD EPYC).", "r²SCAN single point (18 atoms, 180 k-points): 16 s on 16 vCPUs (AMD EPYC).", "Together these used 6.9 vCPU-minutes."]}}